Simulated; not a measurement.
{"what": "The least recoil energy that knocks Cl off a surface, as in sputtering and in the ion step of plasma atomic layer etching", "surface": "Si(100)-(2×1), with one Cl on each dimer atom", "kick": "It's given to the Cl atom, 50° from the outward normal, towards one azimuth that was drawn at random from those with no atom straight ahead.", "series": "Other records change the material, its ending, the modifier, its coverage, the kicked atoms or the angle.", "method": "Born–Oppenheimer molecular dynamics in plane-wave PAW DFT, with r²SCAN in VASP, a cutoff of 400 eV and no dipole correction. It has a shifted 2×2 mesh, Gaussian smearing of 0.08 eV, whose free energy it follows, and the PAW files Cl, H and Si.", "search": "The kicked atoms are given one common velocity, and the rest start still, at 0 K. Velocity Verlet moves them on VASP's forces, with no thermostat and a time step that keeps each move under about 0.1 Å. As bonds stretch, the electrons are solved again from spin-polarised starts, and a lower state is taken. A trial near the threshold then goes back to about where that state became the lower. The energy that it still gains is added to the outward motion of the kicked atoms and their ligands. A trial ends once the leading atom has turned back, or has come clear, with whatever it carries, by 2.5 Å more than the covalent radii's sum and at least 4 Å, or by 0.8 Å less once it's over the whole slab and pulled by under 0.2 eV/Å. One that does neither in 1.6 ps or 700 steps, or that nears the slab's next image, counts as not leaving. One that is clear counts as leaving if it has energy to spare. That is its kinetic energy along the normal, less the binding that remains and the numerical drift of the total energy, of which a hot molecule, or one with atoms that weren't kicked, is charged only its rise's share. The binding comes from the slab and the fragment calculated apart, each neutral and as it stands. Kicks are tried until one that takes it off and one that doesn't lie within 6%. That assumes that a stronger kick never does less, which can fail where the atom runs into others or can take them with it. Where that seemed likely, a weaker kick was tried too.", "limits": "This is one site and one direction, and counts only the first flight. What leaves is taken to be neutral, and the electrons stay in their lowest state that was found. Their total spin is free to change, which a real flight may be too quick for, and would then cost more. There are no vibrations, which would spread the threshold, and no spin–orbit coupling, which would lower it for a heavy open-shell atom. It isn't the ion energy at which sputtering begins, since an ion passes on only part of its energy, and that has to be turned outwards.", "check_against_measurements": "Three thresholds in r²SCAN were checked against electron-beam damage. A threshold's largest part is the energy to free an atom, which was checked by 24 elements' cohesive energies, without zero-point or spin–orbit terms. In r²SCAN those are a mean of 0.36 eV (6%) off, and the differences between elements 0.51 eV (25%), of which 94% have the right sign. The three thresholds meet the marks that were set beforehand, but those differences miss theirs, of 20%, so a comparison between elemental solids is rough. Its bonds to other elements weren't checked.", "slab": "Cl₈H₁₆Si₅₆, over 118 Å². The slab was cut from the bulk crystal, with 7 atomic layers and an H-capped back. The lowest 2 layers and their H are held. Its lattice is r²SCAN+rVV10's, from our DFT code. Its free atoms were relaxed in r²SCAN in VASP, to a largest force of 0.03 eV/Å.", "threshold_in_r²SCAN": {"eV": 5.7, "between_eV": [5.591, 5.899], "found": "where the spare energy vanishes, by interpolation", "the_Cl_leaves_just_above_it_as": "Cl", "ratio_to_the_frozen_removal_energy": 1.4}, "the_kicked_atoms": {"about": "In r²SCAN, before the kick. Bonds are judged by distance, up to 1.25 times the covalent radii's sum, but none is counted between a compound's cations, and only one for an H on a non-metal. Bader's charges scatter by about 0.1 e between like atoms, and divide a bond between the host's own atoms unreliably.", "kicked_mass_Da": 35.5, "depth_of_the_Cl_under_the_highest_atom_Å": 0.0, "bonds_to_the_rest_Å": {"Cl–Si": [2.06]}, "Bader_charges_e": {"the_kicked_Cl": -0.73, "mean_of_the_atoms_that_hold_it": {"Si": 0.67}}, "the_slab's_gap_on_these_k_points_eV": 1.54}, "frozen_removal_energy": {"about": "The energy to take the kicked atoms far away with every atom frozen, theirs and the slab's, as single points on the r²SCAN structure. The slab and the free atoms are each neutral, and each the lowest that a few starting spins led to. The other methods start from r²SCAN's electronic states, and only rVV10 has long-range dispersion. Nothing relaxes, so it's more than a desorption energy.", "eV": {"r²SCAN": 4.06, "r²SCAN+rVV10": 4.19, "PBEsol": 4.33, "RPBE": 3.78, "HSE06": 4.06}, "the_methods": "agree that it costs energy", "spread_eV": 0.55, "spread_%_of_r²SCAN's": 13.5, "moments_in_r²SCAN_μB": {"free Cl": 1, "the slab that is left": 1.0}}, "trials_in_r²SCAN": [{"kick_eV": 5.591, "outcome": "Cl comes clear, but would fall back", "after_fs": 225, "steps_calculated": 69, "highest_rise_Å": 3.48, "kinetic_energy_along_the_normal_eV": 0.28, "binding_that_remains_eV": 0.35, "spare_eV": -0.06, "gained_by_changes_of_spin_state_eV": 0.03, "drift_of_the_total_energy_%_of_the_kick": 0.0}, {"kick_eV": 5.899, "outcome": "Cl leaves", "after_fs": 193, "steps_calculated": 65, "highest_rise_Å": 3.52, "kinetic_energy_along_the_normal_eV": 0.43, "binding_that_remains_eV": 0.32, "spare_eV": 0.12, "gained_by_changes_of_spin_state_eV": 0.02, "drift_of_the_total_energy_%_of_the_kick": 0.0}, {"kick_eV": 9.318, "outcome": "Cl leaves", "after_fs": 101, "steps_calculated": 62, "highest_rise_Å": 3.56, "kinetic_energy_along_the_normal_eV": 2.16, "binding_that_remains_eV": 0.19, "spare_eV": 2.0, "gained_by_changes_of_spin_state_eV": 0.02, "drift_of_the_total_energy_%_of_the_kick": -0.3}], "the_slowest_flight_that_left": {"about": "In r²SCAN, after the kick of 5.899 eV. The rise, the kinetic energy and the pull are along the normal, for the centre of mass of the kicked atoms with any ligands that hung on them, less any that have broken away. Their moment is that within the PAW spheres, which hold only part of it.", "columns": ["fs", "rise_Å", "kinetic_energy_eV", "the_cell's_potential_energy_eV", "pull_back_eV_per_Å", "moment_μB"], "rows": [[16.68, 0.54, 1.35, 1.75, 2.24, 0.0], [39.2, 1.03, 0.58, 3.73, 0.79, 0.0], [68.08, 1.51, 0.51, 4.31, -0.01, 0.53], [99.98, 2.04, 0.49, 4.34, 0.04, 0.55], [129.4, 2.51, 0.47, 4.32, 0.01, 0.53], [162.96, 3.05, 0.46, 4.32, 0.05, 0.47], [193.04, 3.52, 0.43, 4.35, 0.05, 0.48]], "hardest_pull_eV_per_Å": 2.47, "at_a_rise_of_Å": 0.38, "as_Cl_comes_clear": {"angle_from_the_normal_deg": 50, "kinetic_energy_of_its_sideways_motion_eV": 0.6, "kinetic_energy_of_the_slab_eV": 0.51, "largest_move_of_an_atom_of_the_slab_Å": 0.53}}, "least_energy_of_a_particle_that_could_give_the_kick": {"about": "By the kinematics of one elastic head-on collision, from the r²SCAN threshold. They hold only for one direct hit from behind the atom, as by an electron that has crossed a thin foil, and aren't thresholds for a plasma's ions.", "an_ion_eV": {"He": 15.6, "Ne": 6.17, "Ar": 5.72, "Kr": 6.82, "Xe": 8.51}, "an_electron_keV": 85.0}, "tests_of_the_method": {"The frozen removal energy in r²SCAN on a Γ-centred 3×3 mesh": {"eV": 4.06, "difference_eV": 0.0, "difference_%": 0.0}}, "structure": {"about": "In Å, with atoms counted from 0.", "cell": [[10.872, 0.0, 0.0], [0.0, 10.872, 0.0], [0.0, 0.0, 24.9]], "symbols": ["Si", "Si", "Si", "Si", "Si", "Si", "Si", "Si", "Si", "Si", "Si", "Si", "Si", "Si", "Si", "Si", "Si", "Si", "Si", "Si", "Si", "Si", "Si", "Si", "Si", "Si", "Si", "Si", "Si", "Si", "Si", "Si", "Si", "Si", "Si", "Si", "Si", "Si", "Si", "Si", "Si", "Si", "Si", "Si", "Si", "Si", "Si", "Si", "Si", "Si", "Si", "Si", "Si", "Si", "Si", "Si", "H", "H", "H", "H", "H", "H", "H", "H", "H", "H", "H", "H", "H", "H", "H", "H", "Cl", "Cl", "Cl", "Cl", "Cl", "Cl", "Cl", "Cl"], "positions": [[5.436, 5.436, 2.927], [8.154, 8.154, 2.927], [5.436, 0.0, 2.927], [8.154, 2.718, 2.927], [0.0, 5.436, 2.927], [2.718, 8.154, 2.927], [0.0, 0.0, 2.927], [2.718, 2.718, 2.927], [9.513, 6.795, 4.286], [1.359, 9.513, 4.286], [9.513, 1.359, 4.286], [1.359, 4.077, 4.286], [4.077, 6.795, 4.286], [6.795, 9.513, 4.286], [4.077, 1.359, 4.286], [6.795, 4.077, 4.286], [8.175, 5.414, 5.643], [0.022, 8.132, 5.643], [8.132, 0.022, 5.643], [10.85, 2.74, 5.643], [2.696, 5.458, 5.643], [5.414, 8.175, 5.643], [2.74, 10.85, 5.643], [5.458, 2.696, 5.643], [1.359, 6.794, 7.078], [4.077, 9.513, 7.078], [1.359, 1.359, 6.923], [4.077, 4.077, 6.922], [6.794, 6.795, 6.923], [9.512, 9.513, 6.923], [6.795, 1.359, 7.078], [9.513, 4.077, 7.078], [0.0, 5.436, 8.475], [2.718, 8.153, 8.475], [0.0, 0.0, 8.245], [2.718, 2.718, 8.245], [5.436, 5.436, 8.244], [8.154, 8.154, 8.244], [5.436, 0.0, 8.475], [8.153, 2.718, 8.474], [4.143, 6.729, 9.726], [6.861, 9.447, 9.726], [4.011, 1.424, 9.725], [6.729, 4.142, 9.725], [9.447, 6.86, 9.725], [1.293, 9.578, 9.725], [9.579, 1.294, 9.726], [1.425, 4.011, 9.726], [3.222, 4.932, 10.939], [5.94, 7.65, 10.94], [2.215, 0.503, 10.938], [4.933, 3.221, 10.939], [7.651, 5.939, 10.938], [10.368, 8.657, 10.938], [8.658, 10.368, 10.939], [0.504, 2.214, 10.939], [4.63, 4.63, 2.004], [6.241, 6.241, 2.004], [7.348, 7.348, 2.004], [8.959, 8.959, 2.004], [4.632, 10.068, 2.0], [6.24, 0.804, 2.0], [7.35, 1.914, 2.0], [8.958, 3.522, 2.0], [0.804, 6.24, 2.0], [10.068, 4.632, 2.0], [3.522, 8.958, 2.0], [1.914, 7.35, 2.0], [0.805, 0.805, 2.004], [10.066, 10.066, 2.004], [1.913, 1.913, 2.004], [3.523, 3.523, 2.004], [2.724, 5.429, 12.874], [5.442, 8.145, 12.875], [2.713, 0.004, 12.873], [5.432, 2.723, 12.873], [8.149, 5.441, 12.872], [10.866, 8.158, 12.872], [8.159, 10.867, 12.873], [0.009, 2.711, 12.874]], "held_atoms": [0, 1, 2, 3, 4, 5, 6, 7, 8, 9, 10, 11, 12, 13, 14, 15, 56, 57, 58, 59, 60, 61, 62, 63, 64, 65, 66, 67, 68, 69, 70, 71], "kicked_atoms": [72], "direction_of_the_kick": [-0.639, 0.422, 0.643], "moves_of_over_0.2_Å_by_the_end_of_the_trial_at_5.899_eV": {"Si 48": [0.13, -0.14, -0.36], "Si 53": [-0.15, 0.16, 0.11], "Cl 72": [-3.97, 1.76, 3.52], "Cl 77": [-0.23, 0.44, 0.19], "Cl 78": [-0.21, 0.17, -0.09]}}, "run_times": ["r²SCAN relaxation in VASP (80 atoms): 709 s on 32 vCPUs (AMD EPYC).", "single point in VASP (r²SCAN), 7 runs (79 to 80 atoms): 67 to 404 s each on 32 vCPUs (AMD EPYC).", "single points of a free atom or molecule in VASP, in several spin states (r²SCAN) (1 atoms): 31 s on 16 vCPUs (AMD EPYC).", "a leg of a r²SCAN trajectory in VASP, 8 runs (80 atoms): 2,074 to 5,594 s each on 32 vCPUs (AMD EPYC, Intel Xeon).", "single points in VASP (r²SCAN, r²SCAN+rVV10, PBEsol, RPBE), 2 runs (79 to 80 atoms): 222 to 283 s each on 32 vCPUs (AMD EPYC).", "single points of a free atom or molecule in VASP, in several spin states (r²SCAN, r²SCAN+rVV10, PBEsol, RPBE) (1 atoms): 41 s on 16 vCPUs (AMD EPYC).", "r²SCAN single point in VASP, with Bader's charges by critic2 (80 atoms): 101 s on 32 vCPUs (AMD EPYC).", "single points in VASP (r²SCAN, HSE06), 2 runs (79 to 80 atoms): 1,000 to 1,576 s each on 32 vCPUs (AMD EPYC).", "single points of a free atom or molecule in VASP, in several spin states (r²SCAN, HSE06) (1 atoms): 42 s on 16 vCPUs (Intel Xeon)."]}